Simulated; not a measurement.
{"formula": "MnNi4Zn7", "space_group": "P-1", "property": "electric field gradients and quadrupole couplings", "method": {"name": "r²SCAN", "program": "our DFT code", "known_error": "In our tests on 74 crystals, none a known magnet or with a U, 83 quadrupole couplings lay typically 10% from the measured ones, but small ones can be far off, and in four salts with nearly degenerate d orbitals Fe's Mössbauer splittings were mostly 1.6 to 3 times too large."}, "notes": ["The gradients are for atoms at rest. Vzz is the tensor's principal value of largest size. A coupling is the size of eQVzz/h, for the isotope's tabulated quadrupole moment Q (Stone, IAEA, INDC(NDS)-0833, 2021). A site's number counts its element's sites in the structure's order.", "The gradients are those of the magnetic state, whose order, uneven filling of the orbitals or slight distortion can give a site a gradient or an asymmetry that the structure's symmetry forbids. Where it makes a site's atoms differ, the largest is given. An NQR line leaves out the hyperfine field of that order, which would split it.", "The remaining notes are on the crystal's structure and ground state.", "r²SCAN can give a metal moments that are too large, or that the real one lacks, and can choose the wrong order."], "caution": "Some of these results are doubtful; see the notes after them.", "values": {"sites": {"Mn": {"Vzz_1e21_V_per_m2": -4.01, "asymmetry": 0.35, "Vzz_axis": "towards a neighbouring Ni", "isotope": "55Mn", "quadrupole_coupling_size_MHz": 32.0, "highest_NQR_line_MHz": 9.37}, "Ni1": {"Vzz_1e21_V_per_m2": -1.87, "asymmetry": 0.76, "isotope": "61Ni", "quadrupole_coupling_size_MHz": 7.32, "highest_NQR_line_MHz": 4.0}, "Ni2": {"Vzz_1e21_V_per_m2": -2.31, "asymmetry": 0.36, "isotope": "61Ni", "quadrupole_coupling_size_MHz": 9.07, "highest_NQR_line_MHz": 4.63}, "Zn1": {"Vzz_1e21_V_per_m2": 3.79, "asymmetry": 0.94, "isotope": "67Zn", "quadrupole_coupling_size_MHz": 11.2, "highest_NQR_line_MHz": 2.99}, "Zn2": {"Vzz_1e21_V_per_m2": 2.38, "asymmetry": 0.1, "isotope": "67Zn", "quadrupole_coupling_size_MHz": 7.03, "highest_NQR_line_MHz": 2.1}, "Zn3": {"Vzz_1e21_V_per_m2": -1.28, "asymmetry": 0.55, "isotope": "67Zn", "quadrupole_coupling_size_MHz": 3.78, "highest_NQR_line_MHz": 1.08}, "Zn4": {"Vzz_1e21_V_per_m2": -1.49, "asymmetry": 0.96, "isotope": "67Zn", "quadrupole_coupling_size_MHz": 4.4, "highest_NQR_line_MHz": 1.17}}}, "structure": {"cell": {"a": 4.554, "b": 5.161, "c": 6.828, "alpha": 78.43, "beta": 71.45, "gamma": 89.48}, "sites": [["Mn", "1a", 0, 0, 0], ["Ni", "2i", 0.169, 0.4218, 0.3261], ["Ni", "2i", 0.324, 0.8417, 0.6719], ["Zn", "1c", 0, 0.5, 0], ["Zn", "2i", 0.1754, 0.9133, 0.3461], ["Zn", "2i", 0.3273, 0.3421, 0.6523], ["Zn", "2i", 0.4977, 0.2534, 0.0082]], "relaxed_in": "r²SCAN", "starting_structure": "a calculated one from the Alexandria database"}, "ground_state": {"method": "r²SCAN", "program": "our DFT code", "energy_above_hull_meV_per_atom": 99, "magnetic_order": "antiferromagnetic"}, "notes_on_the_results": {"notes": ["By Löwdin's projections, Mn's d orbitals hold 5.81 electrons, and dxy + dx²−y² − (dxz + dyz)/2 − dz² is −0.02, with z along the axis of Vzz. These counts move charge from anions to cations, so they compare only between sites with like neighbours, and to about 0.03 electron. A positive imbalance makes Vzz more positive, but uneven p orbitals, which aren't counted, often outweigh it.", "The gradient at Ni1 and Ni2 is less sure than the known error says. In our repeats of gradients over 0.3 × 10²¹ V/m² that passed our other checks, our DFT code's and VASP's sizes differed by over a quarter at 17 of 48 sites of Ni and 12 of 44 of Ir, against 4% of all others.", "At Ni1, Ni2, Zn1, Zn2, Zn3 and Zn4, a coarser mesh of k-points may change the gradient by up to a quarter, or by 0.04 × 10²¹ V/m² where it is small.", "Where the asymmetry is near 1, Vzz's sign and axis say little."]}, "run_times": {"this_property": ["Our DFT code, r²SCAN single point with electric field gradients, 2 runs (24 atoms, spin-polarised): 3.6 min (336 k-points) and 12 min (672 k-points) on 16 vCPUs.", "Our DFT code, r²SCAN single point (24 atoms, 336 k-points, spin-polarised): 4.2 min on 16 vCPUs (Intel Xeon).", "Together these used 5.2 vCPU-hours."]}}